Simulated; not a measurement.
{"formula": "EuMnTeO6", "space_group": "P312", "property": "band gap", "method": {"name": "HSE06, without phonons or spin–orbit coupling", "program": "dft", "known_error": "In our tests on 44 magnetic insulators of 3d metals, HSE06 missed the measured gap, mostly an edge of absorption, by 0.7 eV on average, and was usually too wide."}, "notes": ["The least direct gap is taken within one spin.", "HSE06's band edges were sought on its k-mesh, at points where the ground state's bands lie at or near their edges, and where its own levels pointed to a narrower gap. So a place that symmetry doesn't fix is usually taken from those bands, and is only rough.", "HSE06 can hold up moments and open a false gap in a compound that is really a metal, as many with one d electron or a mixed valence are.", "HSE06 with spin–orbit coupling isn't set up here for magnets.", "Spin–orbit coupling, which is left out, splits a partly filled f shell, and may change this gap markedly.", "Coordinates of k are in the reciprocal axes of the conventional cell.", "The remaining notes are on the crystal's structure and ground state.", "r²SCAN can make the volume of a compound of divalent Eu 5% too small. It also binds trivalent Eu too weakly, by about 0.6 eV for each Eu atom beyond its usual error, in our test against measurement.", "r²SCAN+U can choose the wrong magnetic order, or give one to a crystal that really has none."], "caution": "The crystal's structure or ground state is in some doubt; see the notes after the results.", "values": {"band_gap_eV": 0.89, "gap_type": "indirect", "valence_top_at": "Γ", "conduction_bottom_at": "near k = (0.5, −0.25, 0.29)", "least_direct_gap_eV": 0.96, "least_direct_gap_at": "M", "band_gap_with_spin_orbit_eV": null, "sizes_of_the_largest_moments_within_atomic_spheres_μB": {"Eu": 5.97, "Mn": 3.3}}, "structure": {"cell": {"a": 5.149, "c": 5.103}, "sites": [["Eu", "1a", 0, 0, 0], ["Mn", "1d", "1/3", "2/3", 0.5], ["Te", "1f", "2/3", "1/3", 0.5], ["O", "6l", 0.3739, 0.0077, 0.7113]], "relaxed_in": "r²SCAN+U (U = 1.7 eV on Mn)", "starting_structure": "a guess, made by putting other elements into another crystal's structure, and relaxing or resizing it with learned potentials"}, "ground_state": {"method": "r²SCAN+U", "program": "dft", "energy_above_hull_meV_per_atom": 0, "band_gap_eV": 0.0, "band_gap_with_spin_orbit_eV": 0.0, "magnetic_order": "ferromagnetic"}, "notes_on_the_results": {"notes": ["Both edges belong to the majority spin.", "The structure was relaxed as a metal's, since r²SCAN+U leaves it no gap.", "The remaining notes are on the crystal's structure and ground state.", "Its Eu has a moment of about 6 μB, which marks it as trivalent, or nearly so. The real trivalent ion has no moment in its ground state, since its orbital moment, which is left out here, cancels its spin. r²SCAN+U also puts its one empty majority-spin 4f level at or just above the Fermi level, which closes any real gap or makes it far too narrow.", "In its magnetic order, a distortion strains the crystal by up to 1.4% and shifts atoms by up to 0.07 Å, which is averaged out in the structure that is given.", "r²SCAN puts europium's filled 4f states too high, which often closes a gap, and then makes its magnetic order unreliable. In that functional the crystal's electrons nearly fill whole bands, so the real one may well be a semiconductor."]}, "run_times": {"this_property": ["HSE06 single point with band energies, 3 runs (9 atoms, 126 k-points, spin-polarised): from 54 s (bands at 7 k-points) to 76 s (bands at 13 k-points) on 16 vCPUs (Intel Xeon), summing to 3.3 min.", "PBEsol+U single point, 2 runs (9 atoms, 3×3×3 k-mesh, spin-polarised): 7 s each on 4 vCPUs (AMD EPYC).", "PBEsol+U search for the lowest filling of the orbitals (9 atoms, 3×3×3 k-mesh, spin-polarised, light settings): 42 s on 4 vCPUs (AMD EPYC).", "Together these used 57 vCPU-minutes."]}}